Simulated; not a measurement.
{"formula": "Li2VI4", "space_group": "Cmmm", "property": "relaxed structure and formation energy", "method": {"name": "r²SCAN+U+rVV10 (U = 1 eV on V)", "program": "our DFT code", "known_error": "On oxides and halides with a U in our tests, it missed measured formation enthalpies by 0.03 eV per atom and volumes by 2% on average. Its competing phases and elements may have used any of our builds. Put on one zero, their energies agreed within 0.13 meV per atom in nine of ten, but about one magnetic run in fifty ended in another state."}, "notes": ["A learned potential took the relaxation's first steps, and DFT finished it. No distortion of lower symmetry was looked for, except any that an order of spins or orbitals brings, so the crystal may be unstable against one.", "The values with spin–orbit coupling rest on a further run, with no atom moved and the spins started along c. All the others leave it out. In our tests on six compounds, our DFT code and VASP differed by 0.01 eV per atom on average in the coupling's effect on the formation energy.", "The hull is built from a list of measured and predicted phases of these elements, in the same method. Most of those were relaxed by a learned potential and then loosely by DFT, which in a few left the potential's cell as it was.", "The energies of the metals with a U, and of O₂, F₂ and Cl₂, each have a shift that is fitted to measured formation enthalpies.", "A label such as I1 counts that element's sites, in the structure's order.", "The formation energy is relative to bcc Li, V's fitted energy and solid I₂.", "Our list of phases has no other structure of this formula, so none was compared.", "Its gap is called direct or indirect in the zone of the magnetic cell, which is twice as large as the crystal's primitive cell and folds its bands.", "In our tests on five chlorides and bromides, the gap in r²SCAN with a U was up to 1.5 eV too narrow.", "r²SCAN+U+rVV10 can choose the wrong magnetic order, or give one to a crystal that really has none."], "structure": {"cell": {"a": 8.385, "b": 11.809, "c": 4.151}, "sites": [["Li", "4e", 0.25, 0.25, 0], ["V", "2c", 0.5, 0, 0.5], ["I", "4g", 0.2617, 0, 0], ["I", "4j", 0, 0.2563, 0.5]], "relaxed_in": "r²SCAN+U+rVV10 (U = 1 eV on V)", "before_relaxation": {"source": "a calculated one, made by putting other elements into a structure from the Materials Project or the Crystallography Open Database and relaxing it with the learned potential PET-OMat", "space_group": "Cmmm", "cell": {"a": 8.548, "b": 11.963, "c": 4.175}, "sites": [["Li", "4e", 0.25, 0.25, 0], ["V", "2c", 0.5, 0, 0.5], ["I", "4g", 0.2705, 0, 0], ["I", "4j", 0, 0.2606, 0.5]]}}, "values": {"formation_energy_eV_per_atom": -1.109, "energy_above_hull_meV_per_atom": 3, "band_gap_eV": 2.86, "gap_is_direct": false, "least_direct_gap_eV": 2.96, "density_g_per_cm3": 4.62, "volume_Å3_per_atom": 29.36, "magnetic_order": "antiferromagnetic", "kind_of_order_is_decided_in_this_method": true, "net_moment_μB_per_formula_unit": 0.0, "formation_energy_with_spin_orbit_eV_per_atom": -1.092, "band_gap_with_spin_orbit_eV": 2.84, "dimensions_of_bonding": 3, "is_polar": false, "nearest_neighbours_Å": {"V–I": 2.88, "Li–I": 2.95}, "neighbours": {"Li": "6 I at 2.95 Å [LiI₆ octahedron]", "V": "6 I at 2.88 Å [VI₆ octahedron]", "I1": "2 V at 2.88 Å and 2 Li at 2.95 Å", "I2": "1 V at 2.88 Å and 4 Li at 2.95 Å"}, "lowest_mixture_of_other_formulas": [{"formula": "LiI", "space_group": "Fm-3m", "share_of_atoms": 0.571, "formation_energy_eV_per_atom": -1.365, "structure_is_from": "the Materials Project"}, {"formula": "VI2", "space_group": "P-3m1", "share_of_atoms": 0.429, "formation_energy_eV_per_atom": -0.774, "structure_is_from": "the Materials Project"}], "energy_above_that_mixture_meV_per_atom": 3}, "notes_on_the_results": {"notes": ["Through its 6 I, Li shares edges with 4 Li and 4 V, and corners with 6 Li (Li–I–Li 176 to 177°). Through its 6 I, V shares edges with 8 Li and 2 V.", "Occupations of the d shells' natural orbitals, out of 1 for each spin, with U = 1 eV on V: V, majority 0.99 × 3, 0.20, 0.19 and minority 0.13 × 2, 0.03 × 3."]}, "run_times": {"relaxation_and_ground_state": ["Our DFT code, r²SCAN+U+rVV10 single point, 12 runs: from 9 s (7 atoms, 54 k-points, light settings) to 31 s (7 atoms, 224 k-points, spin-polarised) on 4 vCPUs (Intel Xeon), summing to 3.6 min.", "Our DFT code, r²SCAN+U+rVV10 single point, 5 runs (spin-polarised): from 7 s (14 atoms, 32 k-points, light settings) to 21 s (28 atoms, 24 k-points, light settings) on 16 vCPUs, summing to 67 s.", "Our DFT code, r²SCAN+U+rVV10 relaxation (7 atoms, 54 k-points, spin-polarised, 6 steps): 11 s on 16 vCPUs (Intel Xeon).", "Our DFT code, r²SCAN+U+rVV10 single point with band energies, 4 runs (14 atoms, spin-polarised): from 15 s (16 k-points, bands at 14 k-points) to 27 s (112 k-points, bands at 53 k-points) on 16 vCPUs (Intel Xeon), summing to 90 s.", "Our DFT code, r²SCAN+U+rVV10+SOC single point with band energies (14 atoms, 16 k-points, bands at 14 k-points): 37 s on 16 vCPUs (Intel Xeon).", "Together these used 69 vCPU-minutes."]}}